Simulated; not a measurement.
{"formula": "Ba3AuI2", "space_group": "C2/m", "property": "Bader charges", "method": {"name": "r²SCAN+rVV10, with Bader's analysis of the density", "program": "our DFT code", "known_error": "In our tests on over 100 crystals, our DFT code's and VASP's mean charges of an element differed by 0.01 e in the median, and by about 0.3 e at most, in perchlorates, where our DFT code's match a calculation with all the electrons."}, "notes": ["A Bader charge is not an oxidation state: in a salt it's usually smaller, and in an alloy it also counts how the atoms share the space.", "Our own script averages the atoms' charges, and gives any maximum of the density on a bond between two like atoms of a non-metal or metalloid to those atoms.", "Electrons between the atoms, as in an electride, count as an atom's unless the density has a maximum there.", "The values leave out spin–orbit coupling."], "structure": {"cell": {"a": 8.289, "b": 14.29, "c": 8.955, "beta": 107.86}, "sites": [["Ba", "4i", 0.2867, 0, 0.7839], ["Ba", "8j", 0.2469, 0.3205, 0.7785], ["Au", "4g", 0, 0.3316, 0], ["I", "2a", 0, 0, 0], ["I", "2d", 0, 0.5, 0.5], ["I", "4h", 0, 0.1547, 0.5]], "relaxed_in": "r²SCAN+rVV10", "starting_structure": "a calculated one from the Alexandria database"}, "values": {"mean_charges_e": {"Ba": 1.24, "Au": -1.9, "I": -0.91}, "mean_basin_volumes_Å3": {"Ba": 31.8, "Au": 50.0, "I": 53.5}}, "ground_state": {"method": "r²SCAN+rVV10", "program": "our DFT code", "energy_above_hull_meV_per_atom": 7, "magnetic_order": "none"}, "run_times": {"this_property": ["Our DFT code, r²SCAN+rVV10 single point with Bader charges (12 atoms, 192 k-points): 39 s on 16 vCPUs (Intel Xeon)."]}}